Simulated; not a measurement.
{"formula": "C24H20N2O10Pb2", "space_group": "P-1", "property": "one free layer's structure and bands, and the energy to peel it off the crystal", "method": {"name": "r²SCAN+rVV10, with HSE06 for the gap that is marked so", "program": "dft", "known_error": "In our tests its exfoliation energies lay within the wide scatter of measurements for three crystals and 35% under the one measurement for a fourth, the gaps of 11 monolayers were on average a fifth narrower than tunnelling spectra give on a substrate (which itself narrows them), and the ionisation energies of three dichalcogenides were within 0.15 eV of the usual values on a substrate, so that with the narrow gaps their affinities came out 0.4 to 0.6 eV too large, while wide-gap BN's ionisation energy was 1.5 eV too small. Those tests were all without HSE06."}, "notes": ["Here k is in the reciprocal vectors of the layer's cell.", "The layer's other figures leave out spin–orbit coupling.", "The shortest contact between the crystal's layers is H–H.", "The layer was relaxed with about 14 Å of vacuum between its images, keeping its symmetry, and wasn't tested for distortions or unstable vibrations. Its cell is converged to about 0.3% by its stress, with any steps made between relaxations in fixed cells.", "The space group and the ground state are the bulk crystal's, as are the sizes of the errors in the later notes, though their warnings about the method hold for the layer too.", "The remaining notes are on the crystal's structure and ground state.", "The gap in r²SCAN+rVV10 is typically 20 to 30% too narrow, by our tests.", "With spin–orbit coupling a gap in r²SCAN+rVV10 is usually too narrow, so it needn't be nearer the real one than the gap without."], "caution": "Some of these results are doubtful; see the notes after them.", "values": {"exfoliation_energy_meV_per_Å2": 14.5, "exfoliation_energy_meV_per_atom": 16, "layer_band_gap_eV": 3.87, "layer_gap_is_direct": null, "layer_least_direct_gap_eV": 3.89, "layer_least_direct_gap_at": "k = (0.5, −0.5)", "layer_band_gap_hse06_eV": 4.74, "layer_band_gap_with_spin_orbit_eV": 3.72, "layer_ionisation_energy_eV": 6.47, "layer_electron_affinity_eV": 2.59, "layer_magnetic_order": "none", "layer_thickness_between_outermost_nuclei_Å": 10.19, "layer_strain_when_freed_percent": {"least": -4.5, "greatest": 3.2}, "layer_spacing_in_the_crystal_Å": 9.01, "shortest_contact_between_layers_Å": 2.37}, "structure": {"free_layer": {"layer_group_in_its_standard_setting": "p-1", "cell": {"a": 6.836, "b": 9.213, "gamma": 93.84}, "columns": ["element", "x", "y", "height_Å"], "atoms": [["N", 0.9083, 0.8728, -3.879], ["N", 0.0917, 0.1272, 3.879], ["H", 0.8147, 0.1031, -5.093], ["H", 0.8844, 0.624, -4.909], ["H", 0.921, 0.2331, -3.941], ["H", 0.0406, 0.5361, -3.784], ["H", 0.7022, 0.1297, -3.54], ["H", 0.7988, 0.567, -3.321], ["H", 0.5911, 0.8947, -2.174], ["H", 0.5669, 0.3199, -1.889], ["H", 0.7874, 0.3023, -1.472], ["H", 0.8477, 0.9736, -0.544], ["H", 0.1523, 0.0264, 0.544], ["H", 0.2126, 0.6977, 1.472], ["H", 0.4331, 0.6801, 1.889], ["H", 0.4089, 0.1053, 2.174], ["H", 0.2012, 0.433, 3.321], ["H", 0.2978, 0.8703, 3.54], ["H", 0.9594, 0.4639, 3.784], ["H", 0.079, 0.7669, 3.941], ["H", 0.1156, 0.376, 4.909], ["H", 0.1853, 0.8969, 5.093], ["Pb", 0.7477, 0.6028, -0.116], ["Pb", 0.2523, 0.3972, 0.116], ["C", 0.8442, 0.1261, -4.042], ["C", 0.927, 0.6131, -3.868], ["C", 0.9568, 0.0078, -3.452], ["C", 0.9934, 0.7606, -3.339], ["C", 0.104, 0.0364, -2.501], ["C", 0.1391, 0.78, -2.349], ["C", 0.1496, 0.1863, -1.956], ["C", 0.2002, 0.9213, -1.947], ["C", 0.2105, 0.6498, -1.657], ["C", 0.5509, 0.9398, -1.219], ["C", 0.354, 0.9553, -0.927], ["C", 0.695, 0.9843, -0.3], ["C", 0.305, 0.0157, 0.3], ["C", 0.646, 0.0447, 0.927], ["C", 0.4491, 0.0602, 1.219], ["C", 0.7895, 0.3502, 1.657], ["C", 0.7998, 0.0788, 1.947], ["C", 0.8504, 0.8137, 1.956], ["C", 0.8609, 0.22, 2.349], ["C", 0.896, 0.9636, 2.501], ["C", 0.0066, 0.2394, 3.339], ["C", 0.0432, 0.9922, 3.452], ["C", 0.073, 0.3869, 3.868], ["C", 0.1558, 0.8739, 4.042], ["O", 0.3112, 0.2539, -2.174], ["O", 0.3848, 0.6211, -1.614], ["O", 0.6845, 0.3706, -1.529], ["O", 0.0199, 0.235, -1.192], ["O", 0.0756, 0.5667, -1.087], ["O", 0.9244, 0.4333, 1.087], ["O", 0.9801, 0.765, 1.192], ["O", 0.3155, 0.6294, 1.529], ["O", 0.6152, 0.3789, 1.614], ["O", 0.6888, 0.7461, 2.174]], "relaxed_in": "r²SCAN+rVV10"}, "bulk_crystal": {"cell": {"a": 7.159, "b": 8.934, "c": 9.684, "alpha": 77.67, "beta": 71.75, "gamma": 85.48}, "sites": [["N", "2i", 0.2191, 0.4541, 0.055], ["H", "2i", 0.0694, 0.1078, 0.0777], ["H", "2i", 0.1942, 0.5114, 0.4304], ["H", "2i", 0.248, 0.8182, 0.0797], ["H", "2i", 0.2654, 0.2161, 0.9425], ["H", "2i", 0.317, 0.7439, 0.9145], ["H", "2i", 0.2919, 0.1206, 0.1152], ["H", "2i", 0.28, 0.8303, 0.3252], ["H", "2i", 0.4453, 0.6833, 0.0441], ["H", "2i", 0.4825, 0.5291, 0.7529], ["H", "2i", 0.5064, 0.8538, 0.2976], ["Pb", "2i", 0.2528, 0.1152, 0.4638], ["C", "2i", 0.0102, 0.4065, 0.7788], ["C", "2i", 0.0603, 0.6731, 0.7614], ["C", "2i", 0.0697, 0.2694, 0.7071], ["C", "2i", 0.1146, 0.327, 0.1209], ["C", "2i", 0.129, 0.5357, 0.7159], ["C", "2i", 0.1553, 0.8209, 0.6735], ["C", "2i", 0.1645, 0.5836, 0.107], ["C", "2i", 0.189, 0.185, 0.0607], ["C", "2i", 0.2994, 0.7161, 0.0334], ["C", "2i", 0.3198, 0.523, 0.6021], ["C", "2i", 0.3284, 0.5047, 0.4608], ["C", "2i", 0.4918, 0.518, 0.6414], ["O", "2i", 0.0338, 0.7566, 0.3701], ["O", "2i", 0.0416, 0.9165, 0.6175], ["O", "2i", 0.225, 0.1949, 0.7116], ["O", "2i", 0.3299, 0.8518, 0.6511], ["O", "2i", 0.3801, 0.9063, 0.3074]], "relaxed_in": "r²SCAN+rVV10", "starting_structure": "a measured one from the Crystallography Open Database"}}, "ground_state": {"method": "r²SCAN+rVV10", "program": "dft", "energy_above_hull_meV_per_atom": 161, "magnetic_order": "none"}, "notes_on_the_results": {"notes": ["The layer changes its shape when it's freed, with atoms moving by up to 0.7 Å.", "The layer's gap comes out indirect, with its valence top at k = (0, 0.5) and its conduction bottom at k = (0.5, −0.5), but by under 0.1 eV, too little for the method to settle.", "In HSE06, by the DFT code, at the same positions and without spin–orbit coupling, the layer's gap is 4.74 eV, direct or nearly so. The crystal's gap in HSE06 is 4.58 eV.", "In the DFT code's r²SCAN+rVV10, the layer's gap is 3.72 eV with spin–orbit coupling and 3.87 eV without."]}, "run_times": {"this_property": ["r²SCAN+rVV10 single point, 11 runs (58 atoms): from 11 s (36 k-points) to 17 s (9 k-points, cell with vacuum) on 16 vCPUs (AMD EPYC), summing to 2.7 min.", "r²SCAN+rVV10 relaxation in a fixed cell, 9 runs (58 atoms): from 34 s (36 k-points, 11 steps) to 62 s (12 k-points, cell with vacuum, 14 steps) on 16 vCPUs (AMD EPYC), summing to 7.5 min.", "r²SCAN+rVV10 single point with band energies, 4 runs (58 atoms, cell with vacuum): from 28 s (8 k-points, bands at 28 k-points) to 58 s (8 k-points, bands at 42 k-points) on 16 vCPUs (AMD EPYC), summing to 2.8 min.", "HSE06 single point with band energies (58 atoms, 6 k-points, bands at 2 k-points, cell with vacuum): 67 s on 32 vCPUs (AMD EPYC).", "HSE06 single point with band energies (58 atoms, 12 k-points, bands at 3 k-points): 28 s on 16 vCPUs (AMD EPYC).", "r²SCAN+rVV10+SOC single point with band energies, 2 runs (58 atoms, 9 k-points, cell with vacuum): 34 s (bands at 12 k-points) and 66 s (with a search for the band edges over many further k-points) on 16 vCPUs (AMD EPYC).", "Together these used 4.6 vCPU-hours."]}}